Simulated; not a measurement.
{"formula": "Ag3AsO4", "space_group": "P-43n", "property": "Seebeck coefficient against doping and temperature", "of": {"carriers": "holes"}, "method": {"name": "Boltzmann equation at a constant relaxation time, on HSE06's bands with spin–orbit coupling, as our own script fitted them to its levels and r²SCAN's", "program": "The DFT code and BoltzTraP2 26.3.1", "known_error": "In our tests on five undoped semimetals at 300 K, it had the wrong sign in two, and missed the measured coefficients by 8 to 79 μV/K, while it gave another, Fe₂VAl, a false gap of about 1 eV. In later tests with the DFT code on ScAs and WSi₂, whose bands overlap by over 1 eV, it had the right signs, and missed their small coefficients by up to 7 μV/K. In our tests on 16 doped crystals with gaps under 1 eV in r²SCAN, it missed 66 measured coefficients by 20 μV/K in the median, and nine in ten by under 70."}, "notes": ["BoltzTraP2 interpolated the bands from 66 k-points that symmetry leaves distinct, and misses further points near the edges by about 2 meV.", "Each mass is that of one parabolic band with as many holes and the same conductivity or Seebeck coefficient.", "While one sign of carrier conducts, the coefficient depends on how the relaxation time changes with energy, and not on its length. The second set of values has scattering in proportion to the density of states, which in doped crystals missed measurements by more, nearly always falling short, and sometimes had the wrong sign.", "Doping only moves the Fermi level in the static crystal's bands, which is crude at 10²¹ per cm³. Phonon drag and polarons are left out, and whether the crystal can be so doped or so heated isn't calculated.", "The remaining notes are on the crystal's structure and ground state.", "A real form can lie above another if it is made at high pressure or temperature. DFT can also misrank two forms, as r²SCAN puts rutile above anatase, and hcp Co above bcc.", "r²SCAN puts Cu's and Ag's filled d levels too high, so such a compound's gap is typically 0.8 to 1.5 eV too narrow, and can close."], "caution": "Some of these results are doubtful; see the notes after them.", "structure": {"cell": {"a": 6.139}, "sites": [["Ag", "6c", 0.25, 0.5, 0], ["As", "2a", 0, 0, 0], ["O", "8e", 0.1601, 0.1601, 0.1601]], "relaxed_in": "r²SCAN", "starting_structure": "a calculated one from the Materials Project"}, "values": {"net_doping_per_cm3": [1e+18, 1e+19, 1e+20, 1e+21], "seebeck_coefficient_microvolt_per_K": {"300 K": [661, 463, 270, 106], "600 K": [748, 550, 353, 164], "900 K": [730, 592, 394, 199]}, "seebeck_coefficient_with_scattering_by_density_of_states_microvolt_per_K": {"300 K": [602, 404, 212, 53], "600 K": [688, 490, 293, 107], "900 K": [-270, 515, 343, 150]}, "conductivity_over_relaxation_time_1e18_per_ohm_m_s": {"300 K": [0.016, 0.16, 1.6, 15], "600 K": [0.013, 0.13, 1.3, 11], "900 K": [0.01, 0.097, 0.96, 8.7]}, "undoped_seebeck_coefficient_microvolt_per_K": {"900 K": -536}, "undoped_seebeck_coefficient_with_scattering_by_density_of_states_microvolt_per_K": {"900 K": -670}, "undoped_conductivity_over_relaxation_time_1e18_per_ohm_m_s": {"900 K": 0.006}, "undoped_carriers_of_each_sign_per_cm3": {"900 K": 6.6e+16}, "fermi_level_below_the_valence_band_top_eV": {"300 K": [-0.13, -0.07, -0.01, 0.09], "600 K": [-0.33, -0.21, -0.09, 0.05], "900 K": [-0.55, -0.38, -0.2, 0.0]}, "conductivity_mass_in_electron_masses": {"300 K": [1.7, 1.7, 1.7, 1.9], "600 K": [2.2, 2.2, 2.2, 2.5], "900 K": [2.9, 2.9, 2.9, 3.2]}, "seebeck_mass_in_electron_masses": {"300 K": [3.7, 3.7, 3.7, 3.9], "600 K": [3.6, 3.6, 3.6, 3.5], "900 K": [3.3, 3.3, 3.3, 3.2]}, "highest_power_factor_over_relaxation_time_1e10_W_per_m_K2_s": {"300 K": 17, "600 K": 31, "900 K": 35}, "doping_at_that_power_factor_per_cm3": {"300 K": 6e+20, "600 K": 9e+20, "900 K": 1e+21}, "seebeck_coefficient_at_that_power_factor_microvolt_per_K": {"300 K": 136, "600 K": 176, "900 K": 199}, "gap_of_these_bands_eV": 1.23}, "ground_state": {"method": "r²SCAN", "program": "dft", "energy_above_hull_meV_per_atom": 9, "magnetic_order": "none"}, "notes_on_the_results": {"notes": ["The bands are r²SCAN's, corrected by a fit to HSE06's own levels at 34 k-points. Near the edges the fit misses a point that is left out of it by about 1 meV, on average.", "The bands have a gap of 1.23 eV, against a gap of 0.07 eV in r²SCAN with spin–orbit coupling.", "Within 0.3 eV of their top, the valence bands have maxima at M (3 valleys), at Γ (one valley, 0.12 eV lower), at Γ (one valley, shared by 2 bands, 0.15 eV lower) and at X (3 valleys, 0.28 eV lower). Valleys with a barrier of under 15 meV between them count as one.", "The undoped crystal's own electrons and holes change the coefficient by 10 μV/K or more up to 10¹⁸ per cm³ at 900 K, and the second set's often at heavier doping and lower temperature too. Those values hang on the gap, and on giving electrons and holes the same relaxation time.", "The undoped values hang on the gap, and the coefficient above all on the assumption that electrons and holes have the same relaxation time. At 900 K they hold only for a perfect crystal, since a real one's defects can outnumber so few carriers. At 300 and 600 K the gap is too wide for the sums to give them.", "The highest power factor is sought among the dopings of 10¹⁷ to 10²¹ per cm³ that give the coefficient the carriers' own sign, and leave the Fermi level within 0.5 eV of the gap. At 900 K it is still rising at one of those limits.", "The remaining notes are on the crystal's structure and ground state.", "The crystal lies 9 meV per atom above another structure of this formula, one built by analogy with a form of Ag₃VO₄, in space group C2/c."]}, "run_times": {"this_property": ["r²SCAN+SOC single point with band energies, 4 runs (16 atoms, 256 k-points): from 49 s (bands at 4 k-points) to 2.1 min (bands at 75 k-points) on 16 vCPUs (AMD EPYC), summing to 5.2 min.", "Gaussian-process model of a hybrid's correction to the bands, 3 runs: 1 to 2 s each on 4 vCPUs (Intel Xeon), summing to 4 s.", "HSE06+SOC single point with band energies, 5 runs (16 atoms, 3×3×3 k-mesh, bands at 6 k-points, light settings): 2.5 to 3.3 min each on 32 vCPUs (AMD EPYC), summing to 14 min.", "BoltzTraP2, band interpolation and Boltzmann transport (16 atoms, 18 bands, 66 irreducible k-points): 5 s on 4 vCPUs (Intel Xeon).", "BoltzTraP2, band interpolation and search for valleys (16 atoms, 18 bands, 66 irreducible k-points): 2 s on 4 vCPUs (Intel Xeon).", "Together these used 8.9 vCPU-hours."]}}